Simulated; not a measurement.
{"formula": "Rb2AcPuO6", "space_group": "Fm-3m", "property": "magnetic ground state among collinear orders", "method": {"name": "r²SCAN+U (U = 1 eV on Pu)", "program": "dft", "known_error": "Our tests don't give its error for the magnetic order of a compound of Np or Pu, and it can choose the wrong order, or give one to a crystal that really has none."}, "notes": ["The moments are spins alone, and a site's is that within a sphere whose radius is about 0.4 of its atom's shortest bond.", "The values with spin–orbit coupling rest on a further run, with no atom moved and the spins started along c. All the others leave it out. A small change in an actinide's spin doesn't show that the coupling matters little.", "The moments on plutonium are the spins alone, without the orbital moment, which opposes the spin and is usually as large or larger. The real moments on plutonium, and their order, may be quite different, or they may vanish.", "With spin–orbit coupling a gap in r²SCAN+U is usually too narrow, so it needn't be nearer the real one than the gap without."], "caution": "Some of these results are doubtful; see the notes after them.", "structure": {"cell": {"a": 8.949}, "sites": [["Rb", "8c", 0.25, 0.25, 0.25], ["Ac", "4a", 0, 0, 0], ["Pu", "4b", 0.5, 0.5, 0.5], ["O", "24e", 0.2755, 0, 0]], "relaxed_in": "r²SCAN+U (U = 1 eV on Pu)", "starting_structure": "a calculated one from the Alexandria database"}, "values": {"magnetic_order": "antiferromagnetic", "kind_of_order_is_decided_in_this_method": true, "net_moment_μB_per_formula_unit": 0.0, "site_moments_μB": {"Pu": [1.29, -1.29], "O": [0.08, -0.08]}, "with_spin_orbit": {"sizes_of_spin_moments_μB": {"Pu": 1.17}}, "without_it_on_the_same_k_points": {"sizes_of_spin_moments_μB": {"Pu": 1.29}}, "list_of_orders": [{"order": "the ground state's order (spins opposed in half of the Pu–Pu pairs at 6.33 Å)", "energy_meV_per_magnetic_atom": -5.0}, {"order": "parallel spins", "energy_meV_per_magnetic_atom": 0}, {"order": "spins opposed in 2/3 of the Pu–Pu pairs at 6.33 Å", "energy_meV_per_magnetic_atom": 0.1}, {"order": "no moments", "energy_meV_per_magnetic_atom": 963}]}, "ground_state": {"method": "r²SCAN+U", "program": "dft", "energy_above_hull_meV_per_atom": 1}, "notes_on_the_results": {"notes": ["By their coarse meshes of k-points, the list's energies can be several meV off.", "Spins are opposed in half of the Pu–Pu pairs at 6.33 Å and in all at 8.95 Å. The spins form alternating (111) layers, 5.2 Å apart. With its spins parallel, the net moment is 1.00 μB per formula unit, which counts the spin outside the spheres too.", "This is the lowest state found from four collinear starts. The list's distances and energies, per Pu, are from rougher runs with fewer k-points, on the structure relaxed from parallel spins. With the full k-points, and relaxed only where that promised a gain, this state lies 5.0 meV per Pu below parallel spins. Relaxing this order promised next to no gain, so its structure is the one to which the parallel start relaxed. In the list, the state at +963 is a metal.", "The electrons with a U may settle in several states, and this is the lowest that a search found in this cell."]}}